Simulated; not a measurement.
{"material": "amorphous SiO₂/largely crystalline HfO₂ with an oxide layer of 50% Sr and 50% Zr, at 10.9×10¹⁴ cations/cm²", "family": "thinner and thicker dipole layers between amorphous silica and largely crystalline hafnia", "design": {"dopant": "Zr", "codopant": "Sr", "share": 50, "cations": 12}, "added_cations_1e14_per_cm2": {"Sr": 5.44, "Zr": 5.44}, "method": "Learned potentials made this structure. NEP89 quenched the two films, and PET-MAD relaxed them, and then, with every mass set to 25 u, melted the middle of the stack at 5000 K, held it at 3200 K for 4.5 ps, cooled it to 1400 K in 9 ps and then to 100 K, and relaxed it. r²SCAN at 500 eV (PAW, Γ point, dipole correction) then relaxed it for up to 12 steps, towards 0.12 eV/Å. Atoms tagged 0 stayed where the potentials put them, and those tagged 2 moved as one body. The undoped stacks' and crystalline oxides' values were calculated beforehand in the DFT code, with the same PAW files. A threshold shift is the vacuum step of a blank, which is the same stack with a layer of HfO₂, less this stack's. The blank's layer has as many cations as this one. What HSE06 adds to the blank is taken from a blank with eight. No cell was tested for whether bonds still join the silica to the hafnia.", "check_against_measurements": "At this dose the method failed its check. With La, Al and Y, mean shifts from the blank were 0.37 V off, where predicting no shift gives 0.29, though the three came out in the measured order. From the stack with no layer, which wasn't the check's zero, they were 0.20 V off. The measured values were interpolated or scaled from other doses, and the other elements and quantities are unchecked at this one. Measured with Sr alone, in other stacks: the most negative of five caps of unknown dose (Kirsch et al., Applied Physics Letters, 2008), whose shifts were 0.25 to 0.6 V in size (Sivasubramani et al., VLSI Symposium 2007). No measured shift was compared for Zr.", "limits": "There is no silicon channel, gate metal or fixed charge, and the layer was put at the interface by hand. The potentials have no explicit long-range electrostatics. PET-MAD's energies favour large dipoles more than r²SCAN's do, so it probably exaggerates differences between layers. The slab's free faces can set its gap. The melt's height is fixed by an assumed volume for each oxide, which the added thickness mostly repeats.", "note": "This is one small glass. Its step scatters from glass to glass by 0.6 to 1.2 V, depending on the layer, so only the mean of many is a prediction. A state's shares are as the DFT code divides it among the atoms, and another division would give other shares.", "zero_of_the_shifts": "The blank only adds HfO₂ to HfO₂, which should shift nothing, yet its vacuum step lies 0.41 ± 0.05 V from that of the stack with no layer, for an unknown cause. So the zero of these shifts is unsure by about that much, and those from the blank were mostly more negative than the measured ones.", "threshold_shift_of_all_cells_V": {"mean": -0.906, "standard_error": 0.074, "cells": 127, "mean_from_the_stack_with_no_layer": -0.501}, "r2SCAN": {"vacuum_step_hafnia_less_silica_eV": -1.34, "slab_gap_eV": 3.655, "highest_filled_state_shares": {"Si": 0.02, "O": 0.95, "Hf": 0.02, "Sr": 0.0, "Zr": 0.01}, "lowest_empty_state_shares": {"Si": 0.0, "O": 0.39, "Hf": 0.61, "Sr": 0.0, "Zr": 0.0}, "threshold_shift_V": -0.413, "largest_force_left_eV_per_angstrom": 0.116, "dopants": {"Sr": {"effective_coordination_number": 5.6, "oxygen_bond_angstrom": 2.566, "share_of_its_oxygens_on_Si": 0.38, "share_of_its_oxygens_on_Hf": 0.55}, "Zr": {"effective_coordination_number": 5.32, "oxygen_bond_angstrom": 2.069, "share_of_its_oxygens_on_Si": 0.44, "share_of_its_oxygens_on_Hf": 0.41}}, "Si_O_Si_bridges": 40, "oxygens_on_one_Si": 16, "O_O_bonds": 0}, "structure_from_the_learned_potentials": {"cell_angstrom": [10.5, 10.5, 30.0], "elements": "Si O O O O O O O O O Si O Si O O Si Si Si O O O O Si O O O O O Si O O Si O O O Si Si O O O O O O O O Si O Si O O Si Si Si O Si Si Si Si O O Si O O Si O O O Si O O Si O O O Hf Hf Hf O O Hf Hf O O O O Hf O O O Hf O O Hf O O O Hf O O Hf Hf Hf O Hf O O O O Hf O Hf O O O Hf Hf O O O O Hf O Hf O Hf O O O O Hf O O O O O O O Hf O O O O Hf Hf Sr Zr O O Sr O Sr O O Zr O O Zr Zr Zr Sr O O O O O O Sr O Zr O Sr O O O", "tags": "101111111000101100001001001001001111110001001000101111111000110011000111211211111111222211121212121221211221222221112122212122121222112111211222111111111111111111111111111111", "positions_angstrom": [[6.292, 5.79, 14.419], [1.604, 3.578, 8.45], [9.09, 1.478, 9.547], [0.612, 2.544, 10.503], [6.224, 7.419, 14.42], [7.927, 9.713, 9.717], [8.546, 1.188, 14.21], [6.208, 4.784, 10.237], [5.328, 9.526, 10.459], [5.848, 6.997, 8.813], [1.526, 3.075, 6.917], [8.261, 9.441, 5.186], [9.907, 1.487, 13.418], [1.726, 1.472, 6.851], [10.085, 7.294, 11.49], [0.069, 7.686, 12.962], [8.939, 3.014, 5.832], [4.393, 4.19, 6.859], [9.164, 0.213, 7.309], [5.529, 4.785, 5.8], [3.678, 1.085, 9.994], [5.599, 0.946, 6.014], [9.341, 0.075, 5.691], [9.384, 8.348, 13.89], [7.541, 5.536, 7.37], [2.897, 3.779, 6.253], [6.801, 2.723, 15.578], [0.413, 10.182, 5.429], [8.28, 0.438, 8.629], [1.376, 8.62, 13.076], [4.138, 5.215, 8.092], [7.196, 8.347, 5.818], [10.205, 5.11, 9.606], [8.356, 5.257, 11.919], [0.595, 10.318, 9.923], [10.35, 1.13, 10.513], [1.345, 9.076, 9.226], [5.306, 5.156, 15.529], [1.435, 9.415, 7.669], [3.192, 10.084, 5.781], [8.231, 4.339, 5.128], [9.996, 0.662, 12.011], [5.116, 2.912, 7.554], [6.744, 0.899, 8.344], [8.465, 6.919, 9.48], [7.1, 5.345, 5.81], [7.702, 2.66, 6.855], [7.386, 6.855, 8.314], [2.872, 9.024, 9.844], [7.171, 6.848, 5.13], [0.865, 3.987, 9.831], [5.064, 5.664, 9.41], [3.822, 1.741, 11.504], [7.835, 5.348, 14.742], [4.102, 10.094, 9.561], [9.973, 6.688, 9.989], [6.889, 9.504, 10.959], [1.708, 10.411, 6.413], [7.702, 8.119, 7.347], [9.097, 1.572, 5.04], [6.875, 4.632, 11.773], [7.016, 3.186, 12.471], [4.488, 10.1, 8.01], [6.295, 1.896, 7.152], [0.59, 7.643, 9.262], [3.811, 3.375, 11.388], [5.653, 8.899, 5.836], [4.717, 10.113, 6.401], [10.487, 3.394, 6.343], [1.718, 4.822, 10.909], [3.17, 4.831, 11.573], [3.994, 5.945, 10.618], [4.708, 6.059, 24.96], [9.787, 6.332, 17.61], [4.834, 3.104, 16.004], [6.146, 9.562, 23.433], [0.125, 9.619, 19.333], [2.867, 3.406, 15.438], [8.592, 5.73, 20.242], [10.273, 2.42, 19.634], [10.331, 6.308, 19.424], [4.017, 9.462, 13.889], [6.192, 2.489, 21.267], [3.282, 5.885, 20.079], [2.266, 6.061, 24.909], [0.896, 2.562, 23.428], [9.958, 9.561, 24.96], [5.032, 0.812, 23.142], [1.041, 6.133, 21.344], [7.573, 0.95, 20.835], [9.413, 8.155, 20.135], [10.28, 7.812, 23.145], [2.493, 7.675, 20.785], [5.033, 7.81, 23.146], [1.493, 9.613, 21.161], [10.282, 4.312, 23.144], [2.206, 10.337, 13.733], [2.266, 2.562, 24.901], [3.494, 2.888, 20.376], [8.812, 4.31, 24.537], [6.149, 2.561, 23.438], [5.075, 2.406, 19.073], [9.958, 6.061, 24.96], [7.538, 7.612, 20.73], [8.711, 2.829, 20.795], [5.032, 4.31, 23.146], [2.308, 0.809, 22.946], [10.106, 9.811, 17.494], [0.897, 6.062, 23.434], [2.266, 9.565, 24.906], [3.56, 4.309, 24.534], [7.517, 2.564, 24.916], [7.56, 4.307, 22.953], [4.109, 8.459, 20.154], [2.23, 4.393, 20.793], [7.265, 4.295, 20.768], [7.56, 0.816, 22.953], [4.224, 0.572, 19.902], [7.559, 7.811, 22.952], [4.707, 9.56, 24.957], [3.56, 0.809, 24.531], [9.395, 0.498, 20.159], [6.146, 6.06, 23.436], [6.699, 9.568, 21.206], [3.561, 7.81, 24.535], [7.516, 9.564, 24.906], [6.639, 7.904, 19.049], [2.31, 4.313, 22.947], [9.627, 2.458, 17.794], [8.811, 7.81, 24.536], [9.96, 2.56, 24.957], [10.28, 0.81, 23.142], [4.782, 8.955, 17.278], [0.69, 4.323, 19.439], [4.707, 2.558, 24.96], [6.705, 0.785, 19.031], [4.306, 3.796, 17.85], [2.531, 0.985, 20.806], [7.517, 6.062, 24.908], [1.129, 2.513, 21.337], [6.659, 3.776, 18.973], [2.309, 7.811, 22.951], [0.897, 9.561, 23.432], [8.812, 0.811, 24.536], [1.268, 1.872, 16.536], [5.396, 9.515, 19.082], [5.208, 1.292, 12.093], [2.565, 1.176, 12.345], [0.518, 7.934, 16.281], [5.881, 5.448, 12.844], [4.285, 6.32, 17.742], [6.902, 8.104, 11.81], [3.053, 5.458, 13.044], [1.954, 5.041, 14.86], [4.685, 1.569, 14.639], [1.307, 0.98, 19.181], [9.42, 4.755, 13.618], [6.518, 1.593, 13.614], [7.445, 8.872, 13.682], [8.099, 0.808, 16.736], [10.076, 3.034, 13.006], [6.595, 10.146, 14.999], [7.272, 10.426, 12.27], [4.806, 1.354, 17.26], [2.495, 10.371, 15.756], [6.309, 6.044, 21.347], [8.393, 4.415, 16.977], [1.307, 7.838, 19.104], [4.538, 10.268, 15.739], [0.58, 0.952, 14.392], [4.403, 7.647, 12.422], [0.08, 4.306, 15.329], [0.376, 6.254, 13.694], [2.388, 6.388, 16.137]]}, "structure_after_r2SCAN": {"cell_angstrom": [10.5, 10.5, 30.0], "elements": "Si O O O O O O O O O Si O Si O O Si Si Si O O O O Si O O O O O Si O O Si O O O Si Si O O O O O O O O Si O Si O O Si Si Si O Si Si Si Si O O Si O O Si O O O Si O O Si O O O Hf Hf Hf O O Hf Hf O O O O Hf O O O Hf O O Hf O O O Hf O O Hf Hf Hf O Hf O O O O Hf O Hf O O O Hf Hf O O O O Hf O Hf O Hf O O O O Hf O O O O O O O Hf O O O O Hf Hf Sr Zr O O Sr O Sr O O Zr O O Zr Zr Zr Sr O O O O O O Sr O Zr O Sr O O O", "tags": "101111111000101100001001001001001111110001001000101111111000110011000111211211111111222211121212121221211221222221112122212122121222112111211222111111111111111111111111111111", "positions_angstrom": [[6.458, 5.927, 14.329], [1.604, 3.578, 8.45], [9.066, 1.513, 9.528], [0.491, 2.678, 10.569], [6.404, 7.54, 14.396], [7.967, 9.697, 9.68], [8.501, 0.648, 14.175], [6.211, 4.795, 10.174], [5.354, 9.516, 10.426], [5.848, 6.997, 8.813], [1.526, 3.075, 6.917], [8.261, 9.441, 5.186], [9.778, 1.284, 13.412], [1.726, 1.472, 6.851], [10.009, 7.3, 11.508], [0.106, 7.736, 12.928], [8.939, 3.014, 5.832], [4.393, 4.19, 6.859], [9.164, 0.213, 7.309], [5.529, 4.785, 5.8], [3.71, 1.134, 9.94], [5.599, 0.946, 6.014], [9.341, 0.075, 5.691], [9.472, 8.389, 13.905], [7.541, 5.536, 7.37], [2.897, 3.779, 6.253], [6.855, 2.754, 15.337], [0.413, 10.182, 5.429], [8.28, 0.438, 8.629], [1.39, 8.704, 12.953], [4.138, 5.215, 8.092], [7.196, 8.347, 5.818], [10.266, 5.213, 9.534], [8.422, 5.099, 11.801], [0.667, 10.482, 9.847], [10.336, 1.207, 10.491], [1.362, 9.165, 9.24], [5.509, 5.262, 15.462], [1.435, 9.415, 7.669], [3.192, 10.084, 5.781], [8.231, 4.339, 5.128], [9.985, 0.615, 11.945], [5.116, 2.912, 7.554], [6.744, 0.899, 8.344], [8.454, 6.938, 9.482], [7.1, 5.345, 5.81], [7.702, 2.66, 6.855], [7.386, 6.855, 8.314], [2.877, 9.087, 9.871], [7.171, 6.848, 5.13], [0.866, 4.054, 9.815], [5.063, 5.676, 9.388], [3.774, 1.787, 11.452], [8.001, 5.439, 14.604], [4.124, 10.124, 9.56], [9.966, 6.758, 9.984], [6.919, 9.536, 10.921], [1.708, 10.411, 6.413], [7.702, 8.119, 7.347], [9.097, 1.572, 5.04], [6.886, 4.621, 11.693], [6.804, 3.161, 12.32], [4.488, 10.1, 8.01], [6.295, 1.896, 7.152], [0.576, 7.758, 9.33], [3.834, 3.421, 11.341], [5.653, 8.899, 5.836], [4.717, 10.113, 6.401], [10.487, 3.394, 6.343], [1.728, 4.854, 10.922], [3.204, 4.882, 11.543], [4.008, 5.995, 10.593], [4.802, 6.274, 24.791], [9.927, 6.526, 17.405], [4.902, 3.226, 15.889], [6.24, 9.777, 23.264], [0.189, 9.83, 19.181], [2.952, 3.572, 15.386], [8.676, 5.926, 20.003], [10.345, 2.627, 19.466], [10.432, 6.522, 19.221], [3.975, 9.501, 13.864], [6.274, 2.707, 21.097], [3.336, 6.12, 19.882], [2.36, 6.276, 24.74], [0.99, 2.776, 23.259], [10.052, 9.776, 24.791], [5.126, 1.027, 22.973], [1.12, 6.344, 21.17], [7.672, 1.166, 20.69], [9.496, 8.345, 19.955], [10.374, 8.026, 22.976], [2.558, 7.898, 20.625], [5.127, 8.025, 22.977], [1.544, 9.835, 21.007], [10.376, 4.527, 22.975], [2.223, 10.407, 13.632], [2.36, 2.777, 24.732], [3.568, 3.098, 20.251], [8.906, 4.525, 24.368], [6.243, 2.776, 23.269], [5.154, 2.602, 18.961], [10.052, 6.276, 24.79], [7.63, 7.81, 20.559], [8.796, 3.039, 20.64], [5.126, 4.525, 22.976], [2.401, 1.024, 22.777], [10.097, 10.013, 17.373], [0.991, 6.277, 23.265], [2.36, 9.78, 24.737], [3.654, 4.524, 24.365], [7.611, 2.779, 24.747], [7.654, 4.522, 22.784], [4.234, 8.706, 20.249], [2.308, 4.614, 20.61], [7.368, 4.51, 20.589], [7.653, 1.031, 22.784], [4.254, 0.789, 19.738], [7.653, 8.026, 22.783], [4.801, 9.775, 24.788], [3.654, 1.024, 24.362], [9.481, 0.709, 20.029], [6.24, 6.275, 23.266], [6.798, 9.769, 21.052], [3.655, 8.024, 24.366], [7.61, 9.779, 24.737], [6.701, 8.092, 18.896], [2.404, 4.528, 22.778], [9.636, 2.635, 17.657], [8.905, 8.025, 24.367], [10.054, 2.775, 24.788], [10.374, 1.025, 22.973], [4.684, 9.122, 17.304], [0.773, 4.525, 19.253], [4.801, 2.773, 24.791], [6.767, 0.961, 18.928], [4.381, 3.955, 17.733], [2.576, 1.205, 20.644], [7.611, 6.277, 24.739], [1.196, 2.739, 21.169], [6.759, 3.975, 18.802], [2.403, 8.026, 22.782], [0.991, 9.776, 23.263], [8.906, 1.026, 24.367], [1.252, 2.058, 16.356], [5.44, 9.7, 19.042], [5.073, 1.216, 12.117], [2.457, 1.282, 12.238], [0.685, 8.238, 16.148], [6.014, 5.563, 12.773], [4.43, 6.484, 17.566], [7.009, 8.199, 11.843], [3.152, 5.517, 13.011], [2.039, 5.203, 14.796], [4.615, 1.674, 14.57], [1.369, 1.196, 19.005], [9.518, 4.765, 13.502], [6.449, 1.618, 13.536], [7.58, 9.108, 13.672], [8.052, 0.916, 16.688], [9.555, 2.846, 13.177], [6.436, 10.201, 14.961], [7.255, 10.56, 12.144], [4.942, 1.518, 17.152], [2.45, 10.455, 15.686], [6.413, 6.247, 21.18], [8.473, 4.621, 16.872], [1.398, 8.083, 18.922], [4.495, 10.386, 15.712], [0.55, 0.94, 14.326], [4.532, 7.72, 12.406], [0.219, 4.303, 15.167], [0.489, 6.303, 13.61], [2.486, 6.574, 16.044]]}, "run_times": ["melt and quench of 2 cells with the learned potential PET-MAD, 64 runs (174 atoms): 2,868 to 5,263 s each on 4 vCPUs (AMD EPYC, Intel Xeon).", "r²SCAN relaxation, 127 runs (174 atoms): 126 to 1,047 s each on 16 vCPUs (AMD EPYC, Intel Xeon).", "HSE06 single point, 4 runs (174 atoms): 421 to 773 s each on 16 vCPUs (AMD EPYC)."]}